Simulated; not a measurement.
{"formula": "Bi2Cu5B4O14", "space_group": "P-1", "property": "effective masses", "method": {"name": "r²SCAN without spin–orbit coupling or phonons, as the bare bands' conductivity masses, averaged over each edge's carriers at 300 K", "program": "The DFT code and BoltzTraP2 26.3.1"}, "notes": ["A carrier's mass is the harmonic mean over directions.", "The distance to the next band is the least at one k-point, among the states within 0.1 eV of the edge.", "A density-of-states mass is that of one band with both spins which would hold as many carriers.", "Spin–orbit coupling on its heavy atoms can change the masses markedly.", "The moments are held in their order, which a real crystal may have lost at 300 K. Another order, even of nearly the same energy, can halve or double a heavy mass.", "Coordinates of k are in the reciprocal axes of the conventional cell.", "The remaining notes are on the crystal's structure and ground state.", "r²SCAN binds monovalent Cu in oxides too weakly against divalent Cu and the metal, by about 0.1 eV for each Cu atom in our test against measurement. So it makes Cu₂O unstable against CuO and Cu, though the real one is stable.", "r²SCAN can choose the wrong magnetic order, or give one to a crystal that really has none."], "caution": "Some of these results are doubtful; see the notes after them.", "structure": {"cell": {"a": 3.524, "b": 9.124, "c": 10.13, "alpha": 68.03, "beta": 81.92, "gamma": 83.18}, "sites": [["Bi", "2i", 0.0102, 0.3551, 0.3274], ["Cu", "1a", 0, 0, 0], ["Cu", "1e", 0.5, 0.5, 0], ["Cu", "1f", 0.5, 0, 0.5], ["Cu", "2i", 0.4495, 0.8217, 0.8476], ["B", "2i", 0.0124, 0.8663, 0.3087], ["B", "2i", 0.3671, 0.7053, 0.1684], ["O", "2i", 0.0662, 0.1272, 0.5585], ["O", "2i", 0.1025, 0.0116, 0.8086], ["O", "2i", 0.1453, 0.3431, 0.118], ["O", "2i", 0.2149, 0.7298, 0.294], ["O", "2i", 0.3875, 0.8276, 0.0399], ["O", "2i", 0.4428, 0.8032, 0.6648], ["O", "2i", 0.4902, 0.5534, 0.178]], "relaxed_in": "r²SCAN", "starting_structure": "a calculated one from the Materials Project"}, "values": {"electron_mass_mₑ": 15, "electron_masses_by_direction_mₑ": {"at 13° from the normal to the bc plane": 11, "at 9° from [01−1]": 14, "at 6° from [111]": 34}, "electron_density_of_states_mass_mₑ": 8.9, "effective_density_of_conduction_states_at_300_K_per_cm3": 6.6e+20, "conduction_bottom_at": "Γ", "distance_to_the_next_conduction_band_of_its_spin_eV": 0.09, "distance_to_the_conduction_bottom_of_the_other_spin_eV": 0.04, "hole_mass_mₑ": 5.8, "hole_masses_by_direction_mₑ": {"at 5° from [01−1]": 2.6, "at 35° from the normal to the bc plane": 12, "at 23° from [111]": 21}, "hole_density_of_states_mass_mₑ": 9.1, "effective_density_of_valence_states_at_300_K_per_cm3": 6.8e+20, "valence_top_at": "near k = (0.37, 0.19, −0.23)", "distance_to_the_next_valence_band_of_its_spin_eV": 0.05, "distance_to_the_valence_top_of_the_other_spin_eV": 0.01}, "ground_state": {"method": "r²SCAN", "program": "dft", "energy_above_hull_meV_per_atom": 28, "magnetic_order": "ferrimagnetic"}, "notes_on_the_results": {"notes": ["HSE06 puts the valence top at zone-boundary point k = (0.5, 0, 0.5), so the holes' masses may differ from these.", "The gap of these bands, 1.48 eV, is well under HSE06's, 3.65, but HSE06 can overstate the gaps of such compounds, so either may be the nearer.", "The remaining notes are on the crystal's structure and ground state.", "Without a U, the gap in r²SCAN of a compound with moments on an open d shell can be several times too narrow."], "on_the_method": {"known_error": "We have no test on magnets or on bands as narrow as its electrons' and holes', whose masses depend strongly on the functional, and whose real carriers often hop as small polarons."}}, "run_times": {"this_property": ["r²SCAN single point with band energies, 6 runs (25 atoms, 144 k-points, spin-polarised): from 32 s (bands at 1 k-point) to 84 s (bands at 320 k-points) on 16 vCPUs (AMD EPYC), summing to 5.5 min.", "BoltzTraP2, band interpolation and Boltzmann transport (25 atoms, 12 bands, 383 irreducible k-points): 14 s on 4 vCPUs (AMD EPYC).", "Together these used 89 vCPU-minutes."]}}